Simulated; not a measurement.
{"property": "capture of carriers at a defect's level", "host": "polar orthorhombic HfO₂", "formula": "HfO2", "space_group": "Pca2_1", "defect": "W on a site of Hf", "symbol": "W_Hf", "level": "(-3/-4)", "series": ["Capture at the levels of W_Hf in polar orthorhombic HfO₂", "Capture at the (-3/-4) level of W_Hf in polar orthorhombic HfO₂, alone and with a neighbouring defect", "Capture at the (-3/-4) level of defects on a site of Hf in polar orthorhombic HfO₂", "Capture at the (-3/-4) level of W on a cation's site, in several hosts"], "method": "Every value is calculated by DFT, and not measured, in our plane-wave PAW DFT code. Each is under its method's name: the screened hybrid HSE06; DD-r²SCAN, which is r²SCAN with a share of 1/ε∞ = 0.212 of unscreened exact exchange; the middle-range hybrid HISS; or plain r²SCAN, whose gap is too narrow. The cell has 144 sites, on r²SCAN's lattice, with one mean-value k-point and smooth cutoffs centred on 510 eV (HSE06 and HISS) and 540 eV (DD-r²SCAN and r²SCAN). Each charge's start came from a search of many sites, shapes and spins in r²SCAN and HSE06, on an earlier build. HSE06 relaxed those starts. To find two states that a downhill path joins, one charge's structure is then given the other charge and relaxed. Each method relaxed both states at those spins, and followed each along the line through the minima, with closed shells kept unpolarised. Lower electronic states were searched for at both minima's structures, and not at the other points. The points take a looser SCF tolerance than the default, which moved a test's energy by under 0.2 meV. Where the carrier leaves its orbital on the defect, the difference of the two curves is extended as a straight line. Levels have Kumagai and Oba's correction (Phys. Rev. B 89, 195205), and count from that method's own band edges. The ions beyond the cell are added, as a second vibration that a point charge displaces, to the relaxation energies, Huang–Rhys factors, light, barriers and cross-sections. Cross-sections follow Alkauskas, Yan and Van de Walle (Phys. Rev. B 90, 075202), on each method's anharmonic curves. All take HSE06's electron–phonon coupling with the bands within 26 meV of the edge, uncorrected for the cell's charge, and a point charge's Sommerfeld factor at HSE06's harmonic mean mass. That analysis is by our own code. There is no spin–orbit coupling, dispersion term, vibrational entropy or narrowing of the gap by vibrations.", "lab_check": {"result": "This kind missed most of the marks that were set before it was compared with measurements. Only its levels passed. The figures are HSE06's, mostly for Si, Ge and GaN, and no gate oxide or silicon nitride was checked.", "levels": "Passed in HSE06 and DD-r²SCAN, and missed in the other two. 55 of 57 were found, and missed by 0.13 eV on average (10% of the gap), and by up to 0.67. DD-r²SCAN's missed by 0.13, HISS's by 0.18 and r²SCAN's by 0.28. Differences within a host missed by 0.14 eV, which is 90% of their mean size, though those over 0.2 eV had the right sign in 93% of pairs. The only three in oxides (Ga₂O₃ and ZnO) were all about 0.4 eV too shallow (34 to 71% of their depth). HSE06's gaps of GaN and AlN are 8% too narrow, and the other hybrids' 5 to 16% too wide. Oxides' gaps may be further off.", "relaxation_energies": "Missed. 20 were too large by 0.17 eV on average (53% of the measured mean), as an offset and not a factor, and the other hybrids' were larger still. In GaN about 0.07 eV of that comes from how the measured ones are defined. Changes within a host were good to 28%, and those over 0.1 eV had the right sign in 96% of pairs. Ten phonon energies were 37% too low, largely as they leave out the ions beyond the cell.", "light": "Missed. All 16 energies were too low, by 0.45 eV on average (17%; DD-r²SCAN's missed by 12% and HISS's by 11%) and by up to 1.3 in ZnO, though changes over 0.2 eV within a host all had the right sign. Ten widths in GaN were within 11% on average, but their order was unreliable.", "cross_sections": "Missed badly. 30 of 44 got a value. The 16 that release under three times their relaxation energy were off by a median factor of 10, and by up to 10⁵. The other 14 were off by a median factor of about 6,000, and by up to 10¹⁰ or more, nearly all too low, as were all 7 at attractive centres.", "barriers": "Missed. The cross-sections' own had a value for only 11, which missed by 0.02 eV on average, or as much as their size. Of the 16 classical barriers on the curves, 8 were under 0.1 eV, and the rest were 0.12 to 2.3 eV. So a high barrier or a small cross-section here doesn't show that the real capture is slow."}, "known_error": "A random sample, of 69 levels of 25 defects, was repeated in HSE06 in a cell about twice as large, at one k-point. In gaps over 2 eV the levels moved by 0.3% of the gap on average, the relaxation energies by 1.5% of their mean and the barriers by 5% of theirs. In narrower gaps those were 1.3%, 7% and 27%, the last mostly in a few cases. Cross-sections typically moved under twofold, but at worst by over 10⁵ (in Ge). By the later, fuller set of those repeats, about one in nine distances between the minima, and one in seven Huang–Rhys factors, moved by 10% or more. Searching 26 crossings in all coordinates changed their barriers by about 20% of their mean, and lowered 5 by over 0.1 eV. In a small cell, VASP's HSE06 repeated 172 sums of the two relaxation energies to 0.3% of their mean in the wider gaps, and to 0.5% in the narrower. In one more it ended in another electronic state, and was 55% higher. A barrier that rests on an extended curve is rough. Searching 61 defects again, with three times the random moves, found a lower state at 7 of their 183 stable charges (4%).", "definitions": "Q is the mass-weighted distance along the straight line from the higher charge's minimum (x = 0) to the lower's (x = 1). A charge's relaxation energy is its energy at the other's structure above its own minimum. Its phonon energy is from the cell's curvature along Q about that minimum, and its Huang–Rhys factor counts the phonons in its relaxation. A barrier on the curves is the least classical energy at which the two states meet, with the carrier at its band's edge. Tunnelling or a crossing off the line can make a real activation energy far lower, and a repulsive centre's field adds to it. Marcus's is (released − λ)²/4λ, for the mean relaxation energy λ, where the two are within twofold. A capture is inverted if it releases more than the final charge's relaxation energy. Light's energies are vertical ones, between the level and that band's edge. They're given where they lie in the gap and both charges keep the carrier on the defect, and don't show that it glows. A width is at half height, for a Gaussian. It takes one vibration along the line for all those in the cell, and so is narrower than they would give wherever soft and stiff ones both take part. A cross-section is for direct capture by many phonons alone, into one final structure, and is the coefficient over √(3kT/m), with the density-of-states mass. It leaves out capture through excited or hydrogen-like states, other vibrations, Auger capture and light, so a real one can be far larger. The carrier is taken to be in its band, though many oxides trap holes by themselves. A host's atom between the sites, with an empty site beside it, has sometimes just swung aside by about 1 Å, with its bonds whole. A small v is a vacancy.", "band_gap_eV": {"HSE06": 6.09, "DD-r²SCAN": 6.88, "HISS": 6.97, "r²SCAN": 4.94}, "level_above_valence_band_eV": {"HSE06": 5.44, "DD-r²SCAN": 5.98, "HISS": 6.3, "r²SCAN": 4.6}, "distance_between_the_minima_u½Å": {"HSE06": 7.76, "DD-r²SCAN": 7.78, "HISS": 7.69, "r²SCAN": 7.73}, "longest_move_of_an_atom_Å": {"HSE06": 0.48, "DD-r²SCAN": 0.48, "HISS": 0.47, "r²SCAN": 0.48}, "part_of_each_relaxation_energy_from_ions_beyond_the_cell_eV": 0.29, "states": [{"charge": -3, "net_spin_μB": 1, "structure_in_HSE06": "One W lies 0.70 Å from a 7-fold site of Hf, with 5 O at 2.03 to 2.31 Å and 1 Hf at 2.92 Å. Of the host's other atoms, these have drawn together: O–Hf from 3.42 to 2.59 Å.", "relaxation_energy_eV": {"HSE06": 1.19, "DD-r²SCAN": 1.26, "HISS": 1.33, "r²SCAN": 1.12}, "phonon_energy_meV": {"HSE06": 17, "DD-r²SCAN": 18, "HISS": 18, "r²SCAN": 17}, "Huang_Rhys_factor": {"HSE06": 56.0, "DD-r²SCAN": 58.0, "HISS": 61.0, "r²SCAN": 52.0}}, {"charge": -4, "net_spin_μB": 0, "structure_in_HSE06": "One W lies 0.73 Å from a 7-fold site of Hf, with 5 O at 2.02 to 2.38 Å and 1 Hf at 2.88 Å. Of the host's other atoms, these have drawn together: O–Hf from 3.42 to 2.66 Å.", "relaxation_energy_eV": {"HSE06": 0.98, "DD-r²SCAN": 0.99, "HISS": 1.01, "r²SCAN": 0.87}, "phonon_energy_meV": {"HSE06": 16, "DD-r²SCAN": 16, "HISS": 16, "r²SCAN": 15}, "Huang_Rhys_factor": {"HSE06": 48.0, "DD-r²SCAN": 48.0, "HISS": 48.0, "r²SCAN": 42.0}}], "electron_capture": {"reaction": "W_Hf(-3) + e⁻ → W_Hf(-4)", "centre": "repulsive", "energy_released_eV": {"HSE06": 0.65, "DD-r²SCAN": 0.89, "HISS": 0.67, "r²SCAN": 0.33}, "barrier_on_the_curves_eV": {"HSE06": 0.06, "DD-r²SCAN": 0.01, "HISS": 0.06}, "Marcus's_barrier_eV": {"HSE06": 0.04, "DD-r²SCAN": 0.01, "HISS": 0.05, "r²SCAN": 0.11}, "absorbed_light_that_frees_the_carrier_eV": {"HSE06": 1.84, "DD-r²SCAN": 2.15, "HISS": 2.01, "r²SCAN": 1.45}, "doubts_on_the_cross_section": "A point charge overstates the repulsion of so heavy or weakly screened a carrier.", "direct_multiphonon_cross_section_at_300_K_cm²": {"HSE06": 2.2e-20, "DD-r²SCAN": 1.3e-19, "HISS": 2.3e-20, "r²SCAN": 3.6e-22}, "its_range_among_the_hybrids_in_decades": 0.8, "in_HSE06": {"coupling_eV_per_u½Å": 0.0088, "coupling_taken_at": "W_Hf(-4)", "Sommerfeld_factor_at_300_K": 7.3e-06, "coefficient_at_300_K_cm³_per_s": 1.8e-13, "cross_section_cm²": {"150 K": 4e-22, "450 K": 1.5e-19}, "its_activation_energy_near_300_K_eV": 0.13}}, "hole_capture": {"reaction": "W_Hf(-4) + h⁺ → W_Hf(-3)", "centre": "attractive", "energy_released_eV": {"HSE06": 5.44, "DD-r²SCAN": 5.98, "HISS": 6.3, "r²SCAN": 4.6}, "barrier_rests_on_an_extended_curve_in": "HSE06, DD-r²SCAN, HISS and r²SCAN", "barrier_on_the_curves_eV": {"HSE06": "over 2.5", "DD-r²SCAN": "over 2.5", "HISS": "over 2.5", "r²SCAN": "over 2.5"}, "Marcus's_barrier_eV": {"HSE06": "over 2.5", "DD-r²SCAN": "over 2.5", "HISS": "over 2.5", "r²SCAN": "over 2.5"}, "emitted_light_eV": {"HSE06": 4.25, "DD-r²SCAN": 4.72, "HISS": 4.96, "r²SCAN": 3.49}, "its_width_at_0_K_eV": {"HSE06": 0.41, "DD-r²SCAN": 0.41, "HISS": 0.41, "r²SCAN": 0.4}, "doubts_on_the_cross_section": "In HSE06 the capture releases over three times its relaxation energy, where one vibration gives far too little, and other routes usually take over. An attractive centre often captures much faster through its hydrogen-like states.", "direct_multiphonon_cross_section_at_300_K_cm²": {"HSE06": "under 1e-24", "DD-r²SCAN": "under 1e-24", "HISS": "under 1e-24", "r²SCAN": "under 1e-24"}, "in_HSE06": {"coupling_eV_per_u½Å": 0.0001, "coupling_taken_at": "W_Hf(-3)", "Sommerfeld_factor_at_300_K": 41.0}}, "agreement_between_methods": {"the_level_lies": {"in the gap's upper half": "HSE06, DD-r²SCAN, HISS and r²SCAN"}, "the_lower_barrier_on_the_curves_is": {"the electron's": "HSE06, DD-r²SCAN, HISS and r²SCAN"}, "the_electron's_capture_is": {"not inverted": "HSE06, DD-r²SCAN, HISS and r²SCAN"}, "the_hole's_capture_is": {"inverted": "HSE06, DD-r²SCAN, HISS and r²SCAN"}, "range_of_λ_among_the_hybrids_as_percent_of_its_mean": 7}, "atoms_in_HSE06": {"orbital_that_takes_the_carrier": "By Löwdin's projections at x = 0.4 and one k-point, which can make like atoms differ, it has 68% on W1 (mostly d), and 2% on the half of the atoms that is furthest from the defect.", "bonds_and_near_distances_that_change_most_Å_from_-3_to_-4": ["O8–Hf1 2.285 → 2.943", "O6–Hf3 3.314 → 2.939", "Hf2–O3 3.163 → 2.912", "Hf1–O7 2.141 → 2.387", "O8–Hf4 2.224 → 2.121", "O8–Hf5 2.137 → 2.048"], "columns": "atom | place at x = 0, in Å from the defect's middle | move to x = 1, in Å | moments at x = 0 and 1, in μB | Bader charges likewise", "nearest_atoms": ["W1 | 0.00 0.00 0.00 | -0.07 0.10 -0.02 | 0.84 0.00 | 1.27 0.97", "O1 | 1.27 0.63 -1.45 | 0.02 0.02 -0.06 | 0.04 0.00 | -1.34 -1.34", "O2 | 0.01 0.22 2.06 | -0.01 0.03 -0.04 | 0.01 0.00 | -1.34 -1.35", "O3 | -1.21 1.19 -1.22 | 0.06 -0.20 -0.27 | 0.02 0.00 | -1.35 -1.34", "O4 | 0.89 -1.81 0.81 | -0.05 0.03 -0.03 | 0.02 0.00 | -1.37 -1.38", "O5 | -1.70 -1.35 0.78 | -0.08 0.03 0.02 | 0.01 0.00 | -1.38 -1.38", "O6 | -2.44 1.29 1.44 | -0.12 0.08 0.34 | 0.02 0.00 | -1.39 -1.39", "Hf1 | -2.89 2.22 -0.46 | 0.36 -0.26 0.17 | 0.01 0.00 | 2.77 2.52", "Hf2 | -3.27 -0.45 -2.97 | 0.03 0.04 0.01 | 0.00 0.00 | 2.77 2.77", "O7 | -4.33 3.21 0.78 | 0.01 -0.04 -0.06 | 0.00 0.00 | -1.40 -1.40", "O8 | -4.50 3.22 -1.73 | -0.12 0.12 -0.10 | 0.00 0.00 | -1.40 -1.36", "Hf3 | -2.91 2.23 4.58 | 0.00 -0.01 -0.02 | 0.00 0.00 | 2.76 2.76", "Hf4 | -3.26 4.57 -3.00 | 0.00 -0.04 0.05 | 0.00 0.00 | 2.77 2.78", "Hf5 | -5.55 4.59 -0.47 | 0.00 -0.02 -0.01 | 0.00 0.00 | 2.77 2.76"]}, "curves_in_HSE06": {"columns": "x | Q in u½Å | the cell's energy in eV above its own minimum, of W_Hf(-3) | of W_Hf(-4). Brackets mark a point that the curve leaves out, as one charge's electrons are changing their state there or before it, and a dash one that wasn't obtained.", "points": ["-0.79 | -6.10 | 2.667 | 3.822", "-0.63 | -4.85 | 1.452 | 2.539", "-0.45 | -3.48 | 0.637 | 1.638", "-0.30 | -2.34 | 0.252 | 1.170", "0.00 | 0.00 | 0.000 | 0.689", "0.20 | 1.55 | 0.069 | 0.523", "0.40 | 3.10 | 0.223 | 0.368", "0.60 | 4.66 | 0.410 | 0.203", "0.80 | 6.21 | 0.623 | 0.061", "1.00 | 7.76 | 0.898 | 0.000", "1.32 | 10.23 | 1.616 | 0.216", "1.52 | 11.77 | 2.343 | 0.629", "1.74 | 13.51 | 3.509 | 1.427", "1.96 | 15.24 | (5.087) | 2.630"]}, "host_crystal": {"primitive_cell_Å": ["0.0000 5.0301 0.0000", "0.0000 0.0000 5.0588", "5.2461 0.0000 0.0000"], "supercell_matrix": [[-2, 1, -1], [1, -2, -1], [-1, -2, 1]], "nearest_image_Å": 12.4, "means_over_directions_in_r²SCAN": {"optical_permittivity": 4.71, "static_permittivity": 21.6, "mean_longitudinal_optical_phonon_meV": 81}, "masses_of_one_band_and_valley_in_HSE06": {"electron": {"density_of_states": 1.9, "harmonic_mean": 1.8}, "hole": {"density_of_states": 3.5, "harmonic_mean": 1.9}}}, "run_times": ["HSE06 relaxation and search for lower electronic states in our DFT code, 3 runs (144 atoms): 37 to 44 s each on one H100.", "HSE06 in our DFT code: both charges' relaxations, the points of both curves, and the searches for lower electronic states (144 atoms): 293 s on one H100.", "HSE06 relaxation of the perfect supercell, and band edges in the primitive cell, in our DFT code (144 atoms): 20 s on one H200.", "HSE06 electron–phonon couplings with the band edges in our DFT code (144 atoms): 207 s on one H100.", "DD-r²SCAN in our DFT code: both charges' relaxations, the points of both curves, and the searches for lower electronic states (144 atoms): 428 s on one H100.", "DD-r²SCAN relaxation of the perfect supercell, and band edges in the primitive cell, in our DFT code (144 atoms): 23 s on one H200.", "HISS in our DFT code: both charges' relaxations, the points of both curves, and the searches for lower electronic states (144 atoms): 491 s on one H100.", "HISS relaxation of the perfect supercell, and band edges in the primitive cell, in our DFT code (144 atoms): 46 s on one H200.", "r²SCAN in our DFT code: both charges' relaxations, the points of both curves, and the searches for lower electronic states (144 atoms): 1,561 s on 32 vCPUs (AMD EPYC 9755).", "r²SCAN relaxation of the perfect supercell, and band edges in the primitive cell, in our DFT code (144 atoms): 34 s on 32 vCPUs (AMD EPYC)."]}